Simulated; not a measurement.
{"material": "A free film of monoclinic (P2₁/c) ZrO2 with (100) faces, 6 layers of cations thick, with its lattice free, bare", "series": ["A free film of monoclinic (P2₁/c) ZrO2 with (100) faces, 6 layers of cations thick, bare. What changes is the strain.", "A free film of ZrO2 with faces that come from the fluorite cube's {100}, 6 layers of cations thick, with its lattice free, bare. What changes is the phase and its face.", "A free film of a compound in the phase monoclinic (P2₁/c) with (100) faces, 6 layers of cations thick, with its lattice free, bare. What changes is the compound."], "method": "Plane-wave PAW DFT in VASP 6.6.1, with static nuclei and a 600 eV cutoff, on a neutral periodic film of Zr12O24 with 14 Å of vacuum and a dipole correction. It was cut from the crystal's r²SCAN+rVV10 structure (indexed on a cell of 5.130, 5.234 and 5.291 Å at 90.0°, 99.1° and 90.0°), with a face of 5.234 × 5.291 Å at 90.0°. Energies are on a 2×2 k-mesh that is shifted off Γ. Levels are on a 2×2 one with Γ, which can miss a band's edge, and so are HSE06's energies, as differences from r²SCAN+rVV10's. One-shot HSE06 is HSE06's energy and levels on r²SCAN+rVV10's orbitals, without self-consistency. There is no vibrational energy, substrate or electrode. It began as the film that was found at that lattice with the help of the learned potential PET-MAD, whose search is in its own record, and r²SCAN+rVV10 then relaxed its atoms and its face's cell, with steps from PET-MAD. Areas are those before that, and its bonds are compared with the crystal's with that strain undone. Every atom was free, with no symmetry. The other functionals' values are single points on that structure and on its crystal's. By our own marks, a film keeps its phase if at most a twentieth of its middle layers' bonds break, as few are new, and as vectors they lie within 0.42 Å of the crystal's on average. A bond that moves by over 1.2 Å counts as broken.", "known_errors": ["r²SCAN+rVV10's bare surface energies, as means over Wulff shapes, against 17 measured on oxides, nearly all by calorimetry on powders: 28% off on average (our mark is 25%), and 7 are too large in size; the changes between them are 79% off (mark 50%), and 37 of 49 go the right way. This missed our marks. The measurements disagree too: monoclinic ZrO2 has 3.45 J/m² by its heat of solution (Radha et al., 2009), and 1.93 by that of adsorbing water (Drazin and Castro, 2015).", "r²SCAN+rVV10's shifts of the outer atoms, against 18 from diffraction on TiO2, Al2O3, MgO and ZnO: 64% off on average (our mark is 40%), and 12 are too large in size; 16 of 18 have the right sign. This missed our marks.", "The crystals' ionisation energies in HSE06, one-shot or self-consistent, against 9 from photoemission on oxides and GaN: 7% off on average (our mark is 10%), and 3 are too large in size; the changes between them are 71% off (mark 50%), and 24 of 27 go the right way. This missed our marks.", "A search with twice the effort, from another seed, found a lower form, by over 0.02 J/m², in 0 of 40 bare films that keep their phase. The largest gain was 0.00 J/m², or 0% of their mean surface energy.", "The records give the forms so found, but a film with no such start may have missed as much.", "In PBEsol, Quantum ESPRESSO's energies for each area differ from VASP's by 1.1% on average, in 82 of our bare films.", "On average over the 319 of our bare ZrO2 films that had both, one-shot HSE06 differs from self-consistent HSE06 by 0.2% in the energy for each area, +0.05 eV (+0.6%) in the ionisation energy and +0.12 eV (+2.4%) in the gap."], "thickness_at_the_crystal's_density_nm": 1.52, "r²SCAN+rVV10_phase": "Of the 40 bonds that its middle has as cut, it has broken 0, and it has made 0 new. As vectors they lie 0.05 Å from the crystal's. The coordination there is 6.7. So it keeps its phase.", "energies": {"about": "The film's energy over that of its crystal, for the area of its two faces, so it's their mean.", "surface_energy_J_per_m2": {"r²SCAN+rVV10": 1.947, "r²SCAN": 1.725, "PBEsol": 1.594, "LDA": 1.817, "one-shot HSE06": 1.618, "HSE06": 1.616, "spread_as_percent_of_the_main_value": 18}, "the_compound's_usual_phase": "monoclinic (P2₁/c)", "the_film's_energy_over_that_phase's_crystal_meV_per_cation": {"r²SCAN+rVV10": 560.9, "r²SCAN": 496.8, "PBEsol": 459.1, "LDA": 523.3, "one-shot HSE06": 466.1, "HSE06": 465.5}}, "r²SCAN+rVV10_stress": {"principal_strains_percent": [0.57, -0.54], "energy_gained_by_freeing_the_lattice_meV_per_cation": 1.1}, "levels_eV": {"the_top's_vacuum_over_the_bottom's": {"r²SCAN+rVV10": 0.0, "r²SCAN": 0.0, "PBEsol": 0.0, "LDA": 0.0, "HSE06": 0.0}, "about_the_edges": "Against the vacuum beside each face. The film's own edges are its last filled and first empty levels, wherever in the film they lie. The crystal's edges are those of the bulk, placed by the mean potential at the middle layers' cations, so they leave out surface states and confinement.", "the_film's_own_edges": {"r²SCAN+rVV10": {"top": {"ionisation_energy": 7.56, "electron_affinity": 3.6}, "bottom": {"ionisation_energy": 7.56, "electron_affinity": 3.59}, "gap": 3.96}, "one-shot HSE06": {"top": {"ionisation_energy": 8.29, "electron_affinity": 3.16}, "bottom": {"ionisation_energy": 8.29, "electron_affinity": 3.16}, "gap": 5.13}, "HSE06": {"top": {"ionisation_energy": 8.27, "electron_affinity": 3.26}, "bottom": {"ionisation_energy": 8.27, "electron_affinity": 3.26}, "gap": 5.01}}, "the_crystal's_edges": {"r²SCAN+rVV10": {"top": {"ionisation_energy": 7.79, "electron_affinity": 3.64}, "bottom": {"ionisation_energy": 7.79, "electron_affinity": 3.64}, "gap": 4.14}, "one-shot HSE06": {"top": {"ionisation_energy": 8.52, "electron_affinity": 3.21}, "bottom": {"ionisation_energy": 8.52, "electron_affinity": 3.2}, "gap": 5.32}, "HSE06": {"top": {"ionisation_energy": 8.53, "electron_affinity": 3.31}, "bottom": {"ionisation_energy": 8.53, "electron_affinity": 3.31}, "gap": 5.22}}}, "r²SCAN+rVV10_structure": {"about": "Coordinations are Hoppe's effective ones, with their weighted bond lengths. An anion's charge is Bader's, with its hydrogens'. A face's anions are those down to 1.2 Å under its outer layer of cations.", "space_group_within_0.05_A": "P2_1/c", "its_cut_leaves_two_like_faces": true, "the_crystal": {"coordination": 6.7, "bond_A": 2.143, "bader_charge_e": 2.67, "anions": ["4 O on 3 cations at 2.10 Å, -1.31 e", "4 O on 4 cations at 2.21 Å, -1.36 e"]}, "layers_of_cations_from_the_top": {"coordination": [5.2, 6.7, 6.7, 6.7, 6.7, 5.2], "bond_A": [2.086, 2.138, 2.143, 2.143, 2.138, 2.086], "bader_charge_e": [2.58, 2.66, 2.67, 2.67, 2.66, 2.58]}, "spacings_between_them_A": [2.219, 2.813, 2.262, 2.813, 2.219], "their_changes_from_the_crystal's_percent": [-1.9, 0.4, 0.0, 0.4, -1.9], "each_face's_anions_and_any_foreign_ones_inside": {"top": ["2 O on 2 cations at 1.98 Å, -1.21 e", "2 O on 4 cations at 2.25 Å, -1.39 e"], "bottom": ["2 O on 2 cations at 1.98 Å, -1.21 e", "2 O on 4 cations at 2.25 Å, -1.39 e"]}, "cell_A": [[5.205, 0.0, 0.0], [0.0, 5.321, 0.0], [0.0, 0.0, 28.4]], "fractional_positions": {"O": "0.8175 0.0627 0.7535; 0.6897 0.5628 0.7535; 0.2425 0.5195 0.6900; 0.2645 0.0196 0.6899; 0.7474 0.9898 0.6661; 0.7595 0.4899 0.6661; 0.1674 0.9167 0.6021; 0.3390 0.4168 0.6021; 0.6646 0.7545 0.5764; 0.8418 0.2546 0.5764; 0.2450 0.6761 0.5094; 0.2611 0.1761 0.5094; 0.7449 0.1496 0.4906; 0.7611 0.6496 0.4906; 0.1643 0.0711 0.4236; 0.3416 0.5712 0.4236; 0.6673 0.9089 0.3979; 0.8390 0.4090 0.3979; 0.2593 0.3357 0.3339; 0.2472 0.8358 0.3339; 0.7642 0.8060 0.3101; 0.7422 0.3060 0.3100; 0.3173 0.7628 0.2465; 0.1892 0.2628 0.2465", "Zr": "0.5737 0.2637 0.7170; 0.9336 0.7637 0.7170; 0.4534 0.7500 0.6389; 0.0532 0.2500 0.6389; 0.9581 0.9190 0.5398; 0.5478 0.4189 0.5398; 0.0478 0.4069 0.4602; 0.4581 0.9068 0.4602; 0.5530 0.5758 0.3611; 0.9532 0.0757 0.3611; 0.4333 0.0619 0.2830; 0.0733 0.5619 0.2830"}}, "run_times": ["a crystal's r²SCAN+rVV10 relaxation in VASP, with steps from PET-MAD (12 atoms): 274 s on 16 vCPUs (AMD EPYC).", "a search of the faces with the learned potential PET-MAD, 2 runs (36 atoms): 123 to 289 s each on 16 vCPUs (AMD EPYC, Intel Xeon).", "a film's r²SCAN+rVV10 relaxation in VASP, with steps from PET-MAD, 3 runs (36 atoms): 450 to 1,826 s each on 16 vCPUs (AMD EPYC, Intel Xeon).", "relaxations with the learned potential PET-MAD (36 atoms): 18 s on 8 vCPUs (AMD EPYC).", "a film's single points in VASP, in r²SCAN+rVV10, r²SCAN, PBEsol and the LDA, with Bader's charges by critic2 (36 atoms): 536 s on 16 vCPUs (AMD EPYC).", "a film's one-shot HSE06 single point in VASP, after one in r²SCAN+rVV10 (36 atoms): 328 s on 16 vCPUs (AMD EPYC).", "a film's HSE06 single point in VASP, after one in r²SCAN+rVV10 (36 atoms): 2,466 s on 32 vCPUs (AMD EPYC).", "a crystal's single points in VASP, in r²SCAN+rVV10, r²SCAN, PBEsol and the LDA, with Bader's charges by critic2 (12 atoms): 187 s on 8 vCPUs (AMD EPYC).", "a crystal's one-shot HSE06 single point in VASP, after one in r²SCAN+rVV10, 2 runs (12 atoms): 177 to 197 s each on 8 vCPUs (AMD EPYC).", "a crystal's HSE06 single point in VASP, after one in r²SCAN+rVV10 (12 atoms): 854 s on 16 vCPUs (AMD EPYC).", "a crystal's single points in VASP, in r²SCAN+rVV10, r²SCAN, PBEsol and the LDA, with Bader's charges by critic2 (12 atoms): 179 s on 16 vCPUs (AMD EPYC).", "a crystal's HSE06 single point in VASP, after one in r²SCAN+rVV10 (12 atoms): 1,148 s on 32 vCPUs (AMD EPYC)."]}